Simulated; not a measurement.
{"material": "amorphous B₀.₅Zr₀.₅O₁.₀₇N₀.₄₆ on 4H-SiC", "family": "amorphous insulators on GaN and silicon carbide", "design": {"channel": "4H-SiC", "host": "Zr", "guest": "B", "share": 0.5, "nitrogen": 0.3}, "what": "one periodic stack of amorphous B₀.₅Zr₀.₅O₁.₀₇N₀.₄₆ and 4H-SiC(0001), with two interfaces", "formula": "Zr22B22C120H24N24O53Si120", "method": "Quenched from the melt with the learned potential PET-MAD, and partly relaxed in r²SCAN with the channel's inner planes held. The barriers use this stack's line-up, HSE06 edges for the channel, and dielectric-dependent PBE0 edges for the vibrating glass. The channel is two mirrored halves, whose backs are capped with hydrogen and face each other across a gap.", "check_against_measurements": {"summary": "Barriers for holes were compared with 18 photoemission values from three groups, mostly of simple oxides on GaN. A change of insulator within one group's values was 0.63 eV off, against 1.03 eV for predicting no change, but among the metal oxides alone it was hardly better than predicting no change. Barriers for electrons failed the same check (1.6 eV off, no better than no change), and oxynitrides, the interface's own dipole and the other properties are unchecked.", "properties": {"barrier for holes": {"bar": "missed, with an error in a change of 0.63 eV, where 0.5 was allowed and predicting no change gives 1.03", "least_change_taken_as_resolved": "0.65 eV"}}, "failed": {"barrier for electrons": "an error in a change of 1.63 eV, against a bar of 0.50 and 1.60 for predicting no change"}}, "known_limit": "Against 12 measured cases on GaN and SiC, ten of this method's conduction edges were within about 0.8 eV, as often high as low. MgO's was about 3 eV too low, and that of an oxide of Al and Ti 1.5 eV too high. So a change in the barrier for electrons between insulators was no better than predicting none.", "caveats": ["By our own rule, a cell is partly crystallised if its cations' strongest Bragg peak is over half a perfect crystal's. Glassy ones have 0.15 to 0.4 of it, and some lie between.", "The hybrid's gaps of these glasses can miss those of real films by about 2 eV either way. Silica's is 9.9 eV against a measured 8.9 (Afanas'ev and Stesmans, 2000), and MgO's barriers on GaN are 2.3 eV for holes and 0.1 for electrons, against a measured 1.2 and 2.8 (Supardan and colleagues, 2019)."], "quench_ps": 13.8, "partly_crystallised": false, "strongest_bragg_peak_of_the_cations": 0.168, "barriers_ev": {"electrons": 0.354, "holes": 1.478}, "r2scan_gap_at_one_k_point_ev": 2.62, "largest_force_left_ev_angstrom": 0.254, "structure_from_learned_potential": {"lattice_angstrom": [[9.228, 5.328, 0.0], [-9.228, 5.328, 0.0], [0.0, 0.0, 45.083]], "sites_fractional": [["Si", 0.0002, 0.5049, 0.6086], ["Si", 0.1653, 0.8366, 0.6074], ["Si", 0.996, 0.0046, 0.6072], ["Si", 0.1622, 0.3349, 0.6096], ["Si", 0.3318, 0.67, 0.6092], ["Si", 0.3292, 0.169, 0.6083], ["Si", 0.5008, 0.5046, 0.6084], ["Si", 0.6635, 0.8334, 0.6069], ["Si", 0.5013, 0.007, 0.606], ["Si", 0.6652, 0.3334, 0.6104], ["Si", 0.8298, 0.6681, 0.6082], ["Si", 0.8311, 0.1697, 0.6059], ["C", 0.1665, 0.6708, 0.594], ["C", 0.3322, 0.003, 0.5941], ["C", 0.1641, 0.1697, 0.5939], ["C", 0.3317, 0.5023, 0.5949], ["C", 0.4979, 0.8368, 0.5943], ["C", 0.4991, 0.3354, 0.5956], ["C", 0.6653, 0.6686, 0.5933], ["C", 0.8299, 0.001, 0.5933], ["C", 0.6656, 0.1711, 0.593], ["C", 0.8306, 0.5007, 0.5953], ["C", 0.9982, 0.8365, 0.5946], ["C", 0.999, 0.3375, 0.5941], ["Si", 0.1667, 0.6672, 0.5522], ["Si", 0.333, 0.0004, 0.5519], ["Si", 0.1664, 0.1676, 0.5522], ["Si", 0.3328, 0.5002, 0.5527], ["Si", 0.4993, 0.8336, 0.552], ["Si", 0.5, 0.3338, 0.5528], ["Si", 0.6663, 0.6666, 0.5518], ["Si", 0.8328, 0.9999, 0.5516], ["Si", 0.6666, 0.1679, 0.5516], ["Si", 0.8323, 0.4995, 0.5528], ["Si", 0.9996, 0.8337, 0.5522], ["Si", 0.0004, 0.3345, 0.5522], ["C", 0.1667, 0.5, 0.5382], ["C", 0.3333, 0.8333, 0.5382], ["C", 0.1667, 1.0, 0.5382], ["C", 0.3333, 0.3333, 0.5382], ["C", 0.5, 0.6667, 0.5382], ["C", 0.5, 0.1667, 0.5382], ["C", 0.6667, 0.5, 0.5382], ["C", 0.8333, 0.8333, 0.5382], ["C", 0.6667, 1.0, 0.5382], ["C", 0.8333, 0.3333, 0.5382], ["C", 0.0, 0.6667, 0.5382], ["C", 0.0, 0.1667, 0.5382], ["Si", 0.1667, 0.5, 0.4962], ["Si", 0.3333, 0.8333, 0.4962], ["Si", 0.1667, 1.0, 0.4962], ["Si", 0.3333, 0.3333, 0.4962], ["Si", 0.5, 0.6667, 0.4962], ["Si", 0.5, 0.1667, 0.4962], ["Si", 0.6667, 0.5, 0.4962], ["Si", 0.8333, 0.8333, 0.4962], ["Si", 0.6667, 1.0, 0.4962], ["Si", 0.8333, 0.3333, 0.4962], ["Si", 0.0, 0.6667, 0.4962], ["Si", 0.0, 0.1667, 0.4962], ["C", 0.1667, 0.6667, 0.4822], ["C", 0.3333, 0.0, 0.4822], ["C", 0.1667, 0.1667, 0.4822], ["C", 0.3333, 0.5, 0.4822], ["C", 0.5, 0.8333, 0.4822], ["C", 0.5, 0.3333, 0.4822], ["C", 0.6667, 0.6667, 0.4822], ["C", 0.8333, 0.0, 0.4822], ["C", 0.6667, 0.1667, 0.4822], ["C", 0.8333, 0.5, 0.4822], ["C", 0.0, 0.8333, 0.4822], ["C", 0.0, 0.3333, 0.4822], ["Si", 0.1667, 0.6667, 0.4403], ["Si", 0.3333, 0.0, 0.4403], ["Si", 0.1667, 0.1667, 0.4403], ["Si", 0.3333, 0.5, 0.4403], ["Si", 0.5, 0.8333, 0.4403], ["Si", 0.5, 0.3333, 0.4403], ["Si", 0.6667, 0.6667, 0.4403], ["Si", 0.8333, 0.0, 0.4403], ["Si", 0.6667, 0.1667, 0.4403], ["Si", 0.8333, 0.5, 0.4403], ["Si", 0.0, 0.8333, 0.4403], ["Si", 0.0, 0.3333, 0.4403], ["C", 1.0, 0.5, 0.4265], ["C", 0.1667, 0.8333, 0.4265], ["C", 0.0, 0.0, 0.4265], ["C", 0.1667, 0.3333, 0.4265], ["C", 0.3333, 0.6667, 0.4265], ["C", 0.3333, 0.1667, 0.4265], ["C", 0.5, 0.5, 0.4265], ["C", 0.6667, 0.8333, 0.4265], ["C", 0.5, 1.0, 0.4265], ["C", 0.6667, 0.3333, 0.4265], ["C", 0.8333, 0.6667, 0.4265], ["C", 0.8333, 0.1667, 0.4265], ["Si", 1.0, 0.5, 0.3845], ["Si", 0.1667, 0.8333, 0.3845], ["Si", 0.0, 0.0, 0.3845], ["Si", 0.1667, 0.3333, 0.3845], ["Si", 0.3333, 0.6667, 0.3845], ["Si", 0.3333, 0.1667, 0.3845], ["Si", 0.5, 0.5, 0.3845], ["Si", 0.6667, 0.8333, 0.3845], ["Si", 0.5, 1.0, 0.3845], ["Si", 0.6667, 0.3333, 0.3845], ["Si", 0.8333, 0.6667, 0.3845], ["Si", 0.8333, 0.1667, 0.3845], ["C", 0.1667, 0.6667, 0.3705], ["C", 0.3333, 0.0, 0.3705], ["C", 0.1667, 0.1667, 0.3705], ["C", 0.3333, 0.5, 0.3705], ["C", 0.5, 0.8333, 0.3705], ["C", 0.5, 0.3333, 0.3705], ["C", 0.6667, 0.6667, 0.3705], ["C", 0.8333, 0.0, 0.3705], ["C", 0.6667, 0.1667, 0.3705], ["C", 0.8333, 0.5, 0.3705], ["C", 0.0, 0.8333, 0.3705], ["C", 0.0, 0.3333, 0.3705], ["H", 0.1667, 0.6667, 0.3467], ["H", 0.3333, 0.0, 0.3467], ["H", 0.1667, 0.1667, 0.3467], ["H", 0.3333, 0.5, 0.3467], ["H", 0.5, 0.8333, 0.3467], ["H", 0.5, 0.3333, 0.3467], ["H", 0.6667, 0.6667, 0.3467], ["H", 0.8333, 0.0, 0.3467], ["H", 0.6667, 0.1667, 0.3467], ["H", 0.8333, 0.5, 0.3467], ["H", 0.0, 0.8333, 0.3467], ["H", 0.0, 0.3333, 0.3467], ["Si", 0.9972, 0.5006, 0.9999], ["Si", 0.1694, 0.8363, 0.9997], ["Si", 0.9916, 0.9984, 0.9998], ["Si", 0.1701, 0.3414, 0.9975], ["Si", 0.3415, 0.6763, 0.9995], ["Si", 0.3269, 0.1654, 0.0002], ["Si", 0.5082, 0.504, 0.9994], ["Si", 0.6609, 0.8351, 0.0015], ["Si", 0.5006, 0.0121, 0.9992], ["Si", 0.6658, 0.3317, 0.0006], ["Si", 0.8309, 0.6742, 0.0005], ["Si", 0.8341, 0.1654, 0.0018], ["C", 0.1682, 0.667, 0.0127], ["C", 0.3319, 0.0028, 0.0146], ["C", 0.1606, 0.1692, 0.0125], ["C", 0.3388, 0.5052, 0.0118], ["C", 0.4996, 0.8427, 0.0142], ["C", 0.4988, 0.3332, 0.0135], ["C", 0.6652, 0.6699, 0.0154], ["C", 0.8295, 0.999, 0.0158], ["C", 0.6695, 0.1699, 0.0145], ["C", 0.8307, 0.5039, 0.0129], ["C", 0.0012, 0.8362, 0.0132], ["C", 0.0021, 0.3364, 0.0133], ["Si", 0.1673, 0.6666, 0.0553], ["Si", 0.3331, 0.0003, 0.0559], ["Si", 0.1649, 0.1672, 0.0552], ["Si", 0.3344, 0.5008, 0.055], ["Si", 0.5, 0.8354, 0.0559], ["Si", 0.4998, 0.3333, 0.0556], ["Si", 0.6663, 0.667, 0.0565], ["Si", 0.8326, 0.9995, 0.0566], ["Si", 0.6668, 0.1667, 0.0562], ["Si", 0.8326, 0.5008, 0.0556], ["Si", 0.0003, 0.8342, 0.0556], ["Si", 0.001, 0.3339, 0.0556], ["C", 0.1667, 0.5, 0.0697], ["C", 0.3333, 0.8333, 0.0697], ["C", 0.1667, 1.0, 0.0697], ["C", 0.3333, 0.3333, 0.0697], ["C", 0.5, 0.6667, 0.0697], ["C", 0.5, 0.1667, 0.0697], ["C", 0.6667, 0.5, 0.0697], ["C", 0.8333, 0.8333, 0.0697], ["C", 0.6667, 1.0, 0.0697], ["C", 0.8333, 0.3333, 0.0697], ["C", 0.0, 0.6667, 0.0697], ["C", 0.0, 0.1667, 0.0697], ["Si", 0.1667, 0.5, 0.1117], ["Si", 0.3333, 0.8333, 0.1117], ["Si", 0.1667, 1.0, 0.1117], ["Si", 0.3333, 0.3333, 0.1117], ["Si", 0.5, 0.6667, 0.1117], ["Si", 0.5, 0.1667, 0.1117], ["Si", 0.6667, 0.5, 0.1117], ["Si", 0.8333, 0.8333, 0.1117], ["Si", 0.6667, 1.0, 0.1117], ["Si", 0.8333, 0.3333, 0.1117], ["Si", 0.0, 0.6667, 0.1117], ["Si", 0.0, 0.1667, 0.1117], ["C", 0.1667, 0.6667, 0.1257], ["C", 0.3333, 0.0, 0.1257], ["C", 0.1667, 0.1667, 0.1257], ["C", 0.3333, 0.5, 0.1257], ["C", 0.5, 0.8333, 0.1257], ["C", 0.5, 0.3333, 0.1257], ["C", 0.6667, 0.6667, 0.1257], ["C", 0.8333, 0.0, 0.1257], ["C", 0.6667, 0.1667, 0.1257], ["C", 0.8333, 0.5, 0.1257], ["C", 0.0, 0.8333, 0.1257], ["C", 0.0, 0.3333, 0.1257], ["Si", 0.1667, 0.6667, 0.1676], ["Si", 0.3333, 0.0, 0.1676], ["Si", 0.1667, 0.1667, 0.1676], ["Si", 0.3333, 0.5, 0.1676], ["Si", 0.5, 0.8333, 0.1676], ["Si", 0.5, 0.3333, 0.1676], ["Si", 0.6667, 0.6667, 0.1676], ["Si", 0.8333, 0.0, 0.1676], ["Si", 0.6667, 0.1667, 0.1676], ["Si", 0.8333, 0.5, 0.1676], ["Si", 0.0, 0.8333, 0.1676], ["Si", 0.0, 0.3333, 0.1676], ["C", 1.0, 0.5, 0.1814], ["C", 0.1667, 0.8333, 0.1814], ["C", 0.0, 0.0, 0.1814], ["C", 0.1667, 0.3333, 0.1814], ["C", 0.3333, 0.6667, 0.1814], ["C", 0.3333, 0.1667, 0.1814], ["C", 0.5, 0.5, 0.1814], ["C", 0.6667, 0.8333, 0.1814], ["C", 0.5, 1.0, 0.1814], ["C", 0.6667, 0.3333, 0.1814], ["C", 0.8333, 0.6667, 0.1814], ["C", 0.8333, 0.1667, 0.1814], ["Si", 1.0, 0.5, 0.2234], ["Si", 0.1667, 0.8333, 0.2234], ["Si", 0.0, 0.0, 0.2234], ["Si", 0.1667, 0.3333, 0.2234], ["Si", 0.3333, 0.6667, 0.2234], ["Si", 0.3333, 0.1667, 0.2234], ["Si", 0.5, 0.5, 0.2234], ["Si", 0.6667, 0.8333, 0.2234], ["Si", 0.5, 1.0, 0.2234], ["Si", 0.6667, 0.3333, 0.2234], ["Si", 0.8333, 0.6667, 0.2234], ["Si", 0.8333, 0.1667, 0.2234], ["C", 0.1667, 0.6667, 0.2374], ["C", 0.3333, 0.0, 0.2374], ["C", 0.1667, 0.1667, 0.2374], ["C", 0.3333, 0.5, 0.2374], ["C", 0.5, 0.8333, 0.2374], ["C", 0.5, 0.3333, 0.2374], ["C", 0.6667, 0.6667, 0.2374], ["C", 0.8333, 0.0, 0.2374], ["C", 0.6667, 0.1667, 0.2374], ["C", 0.8333, 0.5, 0.2374], ["C", 0.0, 0.8333, 0.2374], ["C", 0.0, 0.3333, 0.2374], ["H", 0.1667, 0.6667, 0.2611], ["H", 0.3333, 0.0, 0.2611], ["H", 0.1667, 0.1667, 0.2611], ["H", 0.3333, 0.5, 0.2611], ["H", 0.5, 0.8333, 0.2611], ["H", 0.5, 0.3333, 0.2611], ["H", 0.6667, 0.6667, 0.2611], ["H", 0.8333, 0.0, 0.2611], ["H", 0.6667, 0.1667, 0.2611], ["H", 0.8333, 0.5, 0.2611], ["H", 0.0, 0.8333, 0.2611], ["H", 0.0, 0.3333, 0.2611], ["B", 0.337, 0.9485, 0.7186], ["Zr", 0.3769, 0.6807, 0.7288], ["O", 0.304, 0.0983, 0.8369], ["N", 0.692, 0.3442, 0.7412], ["O", 0.507, 0.518, 0.6449], ["N", 0.9334, 0.9742, 0.9623], ["O", 0.5419, 0.51, 0.9629], ["N", 0.7737, 0.7939, 0.7274], ["O", 0.1835, 0.3629, 0.9606], ["O", 0.4849, 0.5815, 0.7504], ["N", 0.3126, 0.161, 0.9634], ["B", 0.9188, 0.0971, 0.9506], ["O", 0.7933, 0.0648, 0.8018], ["Zr", 0.1685, 0.9117, 0.8621], ["N", 0.7709, 0.9675, 0.6913], ["N", 0.6566, 0.8216, 0.9621], ["Zr", 0.1222, 0.3793, 0.8314], ["O", 0.8277, 0.1641, 0.642], ["O", 0.9546, 0.8273, 0.6921], ["O", 0.5364, 0.2056, 0.9191], ["O", 0.5421, 0.3177, 0.8734], ["N", 0.9783, 0.1606, 0.9226], ["B", 0.8183, 0.3726, 0.7591], ["O", 0.0157, 0.8497, 0.7438], ["O", 0.6663, 0.4498, 0.8262], ["Zr", 0.3383, 0.0365, 0.7899], ["O", 0.2526, 0.5883, 0.8137], ["B", 0.4831, 0.2754, 0.9014], ["Zr", 0.0473, 0.6114, 0.8052], ["N", 0.8585, 0.3742, 0.8967], ["Zr", 0.7524, 0.3982, 0.6928], ["Zr", 0.6133, 0.1059, 0.7369], ["Zr", 0.8966, 0.5262, 0.9284], ["O", 0.1647, 0.8433, 0.645], ["O", 0.1248, 0.1588, 0.6995], ["Zr", 0.5092, 0.4051, 0.749], ["O", 0.255, 0.9908, 0.7038], ["O", 0.2764, 0.9641, 0.899], ["B", 0.0008, 0.8897, 0.7726], ["Zr", 0.3312, 0.882, 0.9326], ["N", 0.6589, 0.306, 0.6488], ["N", 0.4993, 0.0427, 0.9614], ["O", 0.1053, 0.6653, 0.9145], ["O", 0.9772, 0.4904, 0.964], ["O", 0.499, 0.839, 0.9215], ["O", 0.4326, 0.8394, 0.851], ["B", 0.7303, 0.9007, 0.7199], ["O", 0.4358, 0.271, 0.787], ["O", 0.9918, 0.0135, 0.6442], ["N", 0.1992, 0.5249, 0.7035], ["O", 0.2013, 0.5214, 0.8952], ["Zr", 0.8612, 0.1757, 0.8892], ["N", 0.1542, 0.3291, 0.6479], ["B", 0.5202, 0.7909, 0.9475], ["O", 0.3111, 0.1491, 0.6443], ["Zr", 0.3311, 0.4801, 0.6698], ["Zr", 0.4358, 0.3097, 0.8331], ["O", 0.5189, 0.0285, 0.6438], ["N", 0.2256, 0.2699, 0.7494], ["O", 0.9452, 0.3061, 0.7033], ["Zr", 0.1703, 0.6797, 0.6716], ["O", 0.5108, 0.6882, 0.6928], ["O", 0.7012, 0.5251, 0.9228], ["O", 0.509, 0.7635, 0.8004], ["B", 0.5963, 0.1642, 0.6608], ["O", 0.1824, 0.8352, 0.9639], ["Zr", 0.1808, 0.343, 0.9164], ["N", 0.6219, 0.9037, 0.7395], ["O", 0.9792, 0.5395, 0.7015], ["N", 0.956, 0.433, 0.8305], ["N", 0.0401, 0.2607, 0.7898], ["N", 0.401, 0.0203, 0.7466], ["O", 0.6612, 0.3134, 0.9637], ["O", 0.3715, 0.352, 0.7065], ["O", 0.3192, 0.3964, 0.8376], ["O", 0.654, 0.8248, 0.6433], ["B", 0.8793, 0.1844, 0.7865], ["O", 0.8192, 0.6705, 0.6442], ["B", 0.3304, 0.224, 0.9386], ["Zr", 0.5516, 0.8948, 0.6759], ["O", 0.8456, 0.1544, 0.9654], ["B", 0.7433, 0.5588, 0.8057], ["B", 0.2358, 0.2562, 0.718], ["O", 0.3813, 0.7127, 0.9631], ["B", 0.5611, 0.185, 0.9489], ["N", 0.1704, 0.7012, 0.8633], ["B", 0.1308, 0.262, 0.7689], ["B", 0.0418, 0.4516, 0.7046], ["Zr", 0.7704, 0.3702, 0.8564], ["B", 0.9201, 0.8252, 0.7216], ["O", 0.8124, 0.2352, 0.7663], ["N", 0.8098, 0.6955, 0.962], ["N", 0.9714, 0.8842, 0.8679], ["Zr", 0.9542, 0.1642, 0.6732], ["O", 0.7011, 0.1595, 0.8564], ["O", 0.933, 0.4961, 0.7687], ["Zr", 0.7232, 0.7182, 0.677], ["N", 0.6138, 0.1406, 0.6918], ["O", 0.0477, 0.2617, 0.8688], ["O", 0.7787, 0.9647, 0.8649], ["Zr", 0.1533, 0.0095, 0.6706], ["B", 0.2917, 0.7776, 0.844], ["B", 0.36, 0.6859, 0.7946], ["O", 0.3018, 0.7034, 0.7689], ["O", 0.0133, 0.5258, 0.6445], ["B", 0.8026, 0.8328, 0.9589], ["O", 0.1222, 0.9474, 0.789], ["N", 0.3319, 0.676, 0.6479], ["Zr", 0.613, 0.9776, 0.8291], ["N", 0.3588, 0.8379, 0.7036], ["O", 0.6718, 0.5242, 0.699], ["O", 0.8738, 0.8742, 0.7828], ["O", 0.6696, 0.5671, 0.7812], ["O", 0.8852, 0.6518, 0.8115], ["B", 0.1602, 0.6244, 0.8905], ["Zr", 0.6704, 0.7696, 0.7697], ["B", 0.8731, 0.921, 0.8662], ["O", 0.243, 0.8316, 0.8194], ["O", 0.5291, 0.0629, 0.8045], ["N", 0.3555, 0.2881, 0.9111], ["B", 0.6746, 0.5723, 0.9485]]}, "structure_after_r2scan": {"lattice_angstrom": [[9.228, 5.328, 0.0], [-9.228, 5.328, 0.0], [0.0, 0.0, 45.083]], "sites_fractional": [["Si", 0.0016, 0.5034, 0.6097], ["Si", 0.1658, 0.8328, 0.6062], ["Si", 0.9983, 0.0005, 0.6067], ["Si", 0.1612, 0.3289, 0.6093], ["Si", 0.3321, 0.6706, 0.6085], ["Si", 0.331, 0.1651, 0.6082], ["Si", 0.5042, 0.5012, 0.6085], ["Si", 0.6655, 0.8298, 0.6066], ["Si", 0.5031, 0.0035, 0.6063], ["Si", 0.6676, 0.3295, 0.6107], ["Si", 0.8307, 0.6636, 0.6074], ["Si", 0.8331, 0.1659, 0.6064], ["C", 0.1661, 0.6672, 0.5936], ["C", 0.3342, 0.0003, 0.5939], ["C", 0.1659, 0.1663, 0.5937], ["C", 0.3332, 0.5002, 0.5958], ["C", 0.5, 0.8348, 0.5941], ["C", 0.5009, 0.3321, 0.5957], ["C", 0.6664, 0.6652, 0.5929], ["C", 0.8318, 0.9982, 0.5933], ["C", 0.6677, 0.1676, 0.5934], ["C", 0.8322, 0.4972, 0.5952], ["C", 0.9985, 0.8328, 0.594], ["C", 0.9993, 0.3352, 0.5944], ["Si", 0.1664, 0.6663, 0.552], ["Si", 0.3336, 0.0001, 0.5519], ["Si", 0.1667, 0.167, 0.5521], ["Si", 0.333, 0.4997, 0.5529], ["Si", 0.4997, 0.8334, 0.552], ["Si", 0.5005, 0.3332, 0.5529], ["Si", 0.6664, 0.666, 0.5517], ["Si", 0.8331, 0.9995, 0.5517], ["Si", 0.667, 0.1674, 0.5518], ["Si", 0.8327, 0.4986, 0.5528], ["Si", 0.9995, 0.8331, 0.5519], ["Si", 0.0001, 0.3342, 0.5524], ["C", 0.1667, 0.5, 0.5382], ["C", 0.3333, 0.8333, 0.5382], ["C", 0.1667, 1.0, 0.5382], ["C", 0.3333, 0.3333, 0.5382], ["C", 0.5, 0.6667, 0.5382], ["C", 0.5, 0.1667, 0.5382], ["C", 0.6667, 0.5, 0.5382], ["C", 0.8333, 0.8333, 0.5382], ["C", 0.6667, 1.0, 0.5382], ["C", 0.8333, 0.3333, 0.5382], ["C", 0.0, 0.6667, 0.5382], ["C", 0.0, 0.1667, 0.5382], ["Si", 0.1667, 0.5, 0.4962], ["Si", 0.3333, 0.8333, 0.4962], ["Si", 0.1667, 1.0, 0.4962], ["Si", 0.3333, 0.3333, 0.4962], ["Si", 0.5, 0.6667, 0.4962], ["Si", 0.5, 0.1667, 0.4962], ["Si", 0.6667, 0.5, 0.4962], ["Si", 0.8333, 0.8333, 0.4962], ["Si", 0.6667, 1.0, 0.4962], ["Si", 0.8333, 0.3333, 0.4962], ["Si", 0.0, 0.6667, 0.4962], ["Si", 0.0, 0.1667, 0.4962], ["C", 0.1667, 0.6667, 0.4822], ["C", 0.3333, 0.0, 0.4822], ["C", 0.1667, 0.1667, 0.4822], ["C", 0.3333, 0.5, 0.4822], ["C", 0.5, 0.8333, 0.4822], ["C", 0.5, 0.3333, 0.4822], ["C", 0.6667, 0.6667, 0.4822], ["C", 0.8333, 0.0, 0.4822], ["C", 0.6667, 0.1667, 0.4822], ["C", 0.8333, 0.5, 0.4822], ["C", 0.0, 0.8333, 0.4822], ["C", 0.0, 0.3333, 0.4822], ["Si", 0.1667, 0.6667, 0.4403], ["Si", 0.3333, 0.0, 0.4403], ["Si", 0.1667, 0.1667, 0.4403], ["Si", 0.3333, 0.5, 0.4403], ["Si", 0.5, 0.8333, 0.4403], ["Si", 0.5, 0.3333, 0.4403], ["Si", 0.6667, 0.6667, 0.4403], ["Si", 0.8333, 0.0, 0.4403], ["Si", 0.6667, 0.1667, 0.4403], ["Si", 0.8333, 0.5, 0.4403], ["Si", 0.0, 0.8333, 0.4403], ["Si", 0.0, 0.3333, 0.4403], ["C", 1.0, 0.5, 0.4265], ["C", 0.1667, 0.8333, 0.4265], ["C", 0.0, 0.0, 0.4265], ["C", 0.1667, 0.3333, 0.4265], ["C", 0.3333, 0.6667, 0.4265], ["C", 0.3333, 0.1667, 0.4265], ["C", 0.5, 0.5, 0.4265], ["C", 0.6667, 0.8333, 0.4265], ["C", 0.5, 1.0, 0.4265], ["C", 0.6667, 0.3333, 0.4265], ["C", 0.8333, 0.6667, 0.4265], ["C", 0.8333, 0.1667, 0.4265], ["Si", 1.0, 0.5, 0.3845], ["Si", 0.1667, 0.8333, 0.3845], ["Si", 0.0, 0.0, 0.3845], ["Si", 0.1667, 0.3333, 0.3845], ["Si", 0.3333, 0.6667, 0.3845], ["Si", 0.3333, 0.1667, 0.3845], ["Si", 0.5, 0.5, 0.3845], ["Si", 0.6667, 0.8333, 0.3845], ["Si", 0.5, 1.0, 0.3845], ["Si", 0.6667, 0.3333, 0.3845], ["Si", 0.8333, 0.6667, 0.3845], ["Si", 0.8333, 0.1667, 0.3845], ["C", 0.1667, 0.6667, 0.3705], ["C", 0.3333, 0.0, 0.3705], ["C", 0.1667, 0.1667, 0.3705], ["C", 0.3333, 0.5, 0.3705], ["C", 0.5, 0.8333, 0.3705], ["C", 0.5, 0.3333, 0.3705], ["C", 0.6667, 0.6667, 0.3705], ["C", 0.8333, 0.0, 0.3705], ["C", 0.6667, 0.1667, 0.3705], ["C", 0.8333, 0.5, 0.3705], ["C", 0.0, 0.8333, 0.3705], ["C", 0.0, 0.3333, 0.3705], ["H", 0.1667, 0.6667, 0.3467], ["H", 0.3333, 0.0, 0.3467], ["H", 0.1667, 0.1667, 0.3467], ["H", 0.3333, 0.5, 0.3467], ["H", 0.5, 0.8333, 0.3467], ["H", 0.5, 0.3333, 0.3467], ["H", 0.6667, 0.6667, 0.3467], ["H", 0.8333, 0.0, 0.3467], ["H", 0.6667, 0.1667, 0.3467], ["H", 0.8333, 0.5, 0.3467], ["H", 0.0, 0.8333, 0.3467], ["H", 0.0, 0.3333, 0.3467], ["Si", 0.9985, 0.4984, 0.9994], ["Si", 0.1713, 0.8336, 0.999], ["Si", 0.9926, 0.9961, 0.9997], ["Si", 0.1698, 0.3381, 0.9977], ["Si", 0.3417, 0.6743, 0.9993], ["Si", 0.3279, 0.1631, 0.9998], ["Si", 0.5082, 0.5019, 0.9996], ["Si", 0.6622, 0.8333, 0.0015], ["Si", 0.5027, 0.0101, 1.0], ["Si", 0.6679, 0.3306, 0.0007], ["Si", 0.8314, 0.672, 0.0002], ["Si", 0.8361, 0.1644, 0.0018], ["C", 0.1687, 0.665, 0.0126], ["C", 0.3326, 0.0005, 0.0145], ["C", 0.1622, 0.1672, 0.0125], ["C", 0.3389, 0.5034, 0.0117], ["C", 0.5006, 0.8403, 0.0142], ["C", 0.4998, 0.3312, 0.0133], ["C", 0.666, 0.6681, 0.0155], ["C", 0.8306, 0.9977, 0.0158], ["C", 0.6715, 0.1691, 0.0147], ["C", 0.832, 0.5024, 0.0128], ["C", 0.0028, 0.8341, 0.0128], ["C", 0.0028, 0.3349, 0.0136], ["Si", 0.1673, 0.6662, 0.0552], ["Si", 0.333, 0.9998, 0.0558], ["Si", 0.165, 0.1665, 0.0551], ["Si", 0.3343, 0.5006, 0.055], ["Si", 0.5002, 0.8349, 0.056], ["Si", 0.4999, 0.3328, 0.0555], ["Si", 0.6663, 0.6666, 0.0564], ["Si", 0.8326, 0.9994, 0.0566], ["Si", 0.6672, 0.1666, 0.0562], ["Si", 0.8327, 0.5006, 0.0555], ["Si", 0.0007, 0.8337, 0.0553], ["Si", 0.0011, 0.3337, 0.0555], ["C", 0.1667, 0.5, 0.0697], ["C", 0.3333, 0.8333, 0.0697], ["C", 0.1667, 1.0, 0.0697], ["C", 0.3333, 0.3333, 0.0697], ["C", 0.5, 0.6667, 0.0697], ["C", 0.5, 0.1667, 0.0697], ["C", 0.6667, 0.5, 0.0697], ["C", 0.8333, 0.8333, 0.0697], ["C", 0.6667, 1.0, 0.0697], ["C", 0.8333, 0.3333, 0.0697], ["C", 0.0, 0.6667, 0.0697], ["C", 0.0, 0.1667, 0.0697], ["Si", 0.1667, 0.5, 0.1117], ["Si", 0.3333, 0.8333, 0.1117], ["Si", 0.1667, 1.0, 0.1117], ["Si", 0.3333, 0.3333, 0.1117], ["Si", 0.5, 0.6667, 0.1117], ["Si", 0.5, 0.1667, 0.1117], ["Si", 0.6667, 0.5, 0.1117], ["Si", 0.8333, 0.8333, 0.1117], ["Si", 0.6667, 1.0, 0.1117], ["Si", 0.8333, 0.3333, 0.1117], ["Si", 0.0, 0.6667, 0.1117], ["Si", 0.0, 0.1667, 0.1117], ["C", 0.1667, 0.6667, 0.1257], ["C", 0.3333, 0.0, 0.1257], ["C", 0.1667, 0.1667, 0.1257], ["C", 0.3333, 0.5, 0.1257], ["C", 0.5, 0.8333, 0.1257], ["C", 0.5, 0.3333, 0.1257], ["C", 0.6667, 0.6667, 0.1257], ["C", 0.8333, 0.0, 0.1257], ["C", 0.6667, 0.1667, 0.1257], ["C", 0.8333, 0.5, 0.1257], ["C", 0.0, 0.8333, 0.1257], ["C", 0.0, 0.3333, 0.1257], ["Si", 0.1667, 0.6667, 0.1676], ["Si", 0.3333, 0.0, 0.1676], ["Si", 0.1667, 0.1667, 0.1676], ["Si", 0.3333, 0.5, 0.1676], ["Si", 0.5, 0.8333, 0.1676], ["Si", 0.5, 0.3333, 0.1676], ["Si", 0.6667, 0.6667, 0.1676], ["Si", 0.8333, 0.0, 0.1676], ["Si", 0.6667, 0.1667, 0.1676], ["Si", 0.8333, 0.5, 0.1676], ["Si", 0.0, 0.8333, 0.1676], ["Si", 0.0, 0.3333, 0.1676], ["C", 1.0, 0.5, 0.1814], ["C", 0.1667, 0.8333, 0.1814], ["C", 0.0, 0.0, 0.1814], ["C", 0.1667, 0.3333, 0.1814], ["C", 0.3333, 0.6667, 0.1814], ["C", 0.3333, 0.1667, 0.1814], ["C", 0.5, 0.5, 0.1814], ["C", 0.6667, 0.8333, 0.1814], ["C", 0.5, 1.0, 0.1814], ["C", 0.6667, 0.3333, 0.1814], ["C", 0.8333, 0.6667, 0.1814], ["C", 0.8333, 0.1667, 0.1814], ["Si", 1.0, 0.5, 0.2234], ["Si", 0.1667, 0.8333, 0.2234], ["Si", 0.0, 0.0, 0.2234], ["Si", 0.1667, 0.3333, 0.2234], ["Si", 0.3333, 0.6667, 0.2234], ["Si", 0.3333, 0.1667, 0.2234], ["Si", 0.5, 0.5, 0.2234], ["Si", 0.6667, 0.8333, 0.2234], ["Si", 0.5, 1.0, 0.2234], ["Si", 0.6667, 0.3333, 0.2234], ["Si", 0.8333, 0.6667, 0.2234], ["Si", 0.8333, 0.1667, 0.2234], ["C", 0.1667, 0.6667, 0.2374], ["C", 0.3333, 0.0, 0.2374], ["C", 0.1667, 0.1667, 0.2374], ["C", 0.3333, 0.5, 0.2374], ["C", 0.5, 0.8333, 0.2374], ["C", 0.5, 0.3333, 0.2374], ["C", 0.6667, 0.6667, 0.2374], ["C", 0.8333, 0.0, 0.2374], ["C", 0.6667, 0.1667, 0.2374], ["C", 0.8333, 0.5, 0.2374], ["C", 0.0, 0.8333, 0.2374], ["C", 0.0, 0.3333, 0.2374], ["H", 0.1667, 0.6667, 0.2611], ["H", 0.3333, 0.0, 0.2611], ["H", 0.1667, 0.1667, 0.2611], ["H", 0.3333, 0.5, 0.2611], ["H", 0.5, 0.8333, 0.2611], ["H", 0.5, 0.3333, 0.2611], ["H", 0.6667, 0.6667, 0.2611], ["H", 0.8333, 0.0, 0.2611], ["H", 0.6667, 0.1667, 0.2611], ["H", 0.8333, 0.5, 0.2611], ["H", 0.0, 0.8333, 0.2611], ["H", 0.0, 0.3333, 0.2611], ["B", 0.3376, 0.9208, 0.7168], ["Zr", 0.3926, 0.663, 0.7288], ["O", 0.3094, 0.0807, 0.8316], ["N", 0.7214, 0.3323, 0.7408], ["O", 0.5119, 0.5121, 0.6452], ["N", 0.9324, 0.97, 0.9625], ["O", 0.5404, 0.5053, 0.9631], ["N", 0.7846, 0.784, 0.7266], ["O", 0.1803, 0.3503, 0.961], ["O", 0.5099, 0.5777, 0.749], ["N", 0.3134, 0.1503, 0.9628], ["B", 0.9164, 0.0912, 0.9506], ["O", 0.7783, 0.9998, 0.7937], ["Zr", 0.1836, 0.8998, 0.8604], ["N", 0.7845, 0.9562, 0.6897], ["N", 0.6573, 0.8202, 0.9619], ["Zr", 0.1304, 0.361, 0.8303], ["O", 0.8332, 0.1559, 0.6426], ["O", 0.9518, 0.806, 0.6894], ["O", 0.5375, 0.1964, 0.9192], ["O", 0.5374, 0.2933, 0.8718], ["N", 0.9726, 0.1473, 0.9219], ["B", 0.8434, 0.3507, 0.7586], ["O", 0.0119, 0.7936, 0.74], ["O", 0.6794, 0.4372, 0.8254], ["Zr", 0.3439, 0.0204, 0.7867], ["O", 0.2645, 0.5677, 0.812], ["B", 0.4814, 0.262, 0.9], ["Zr", 0.0783, 0.6117, 0.801], ["N", 0.8422, 0.3348, 0.895], ["Zr", 0.7747, 0.3861, 0.6917], ["Zr", 0.614, 0.0896, 0.7376], ["Zr", 0.8694, 0.4796, 0.9283], ["O", 0.1647, 0.8363, 0.6432], ["O", 0.141, 0.1452, 0.6992], ["Zr", 0.5568, 0.4099, 0.7463], ["O", 0.2298, 0.9213, 0.7002], ["O", 0.2799, 0.9639, 0.8986], ["B", 0.0129, 0.8368, 0.769], ["Zr", 0.3456, 0.8951, 0.933], ["N", 0.6656, 0.2989, 0.6491], ["N", 0.5078, 0.0437, 0.9621], ["O", 0.0533, 0.6303, 0.91], ["O", 0.9801, 0.4847, 0.9638], ["O", 0.5019, 0.8386, 0.9214], ["O", 0.4625, 0.8232, 0.8521], ["B", 0.7438, 0.8912, 0.7182], ["O", 0.4558, 0.2583, 0.7839], ["O", 0.9997, 0.0073, 0.6437], ["N", 0.2129, 0.5128, 0.7029], ["O", 0.1905, 0.5104, 0.9007], ["Zr", 0.8648, 0.152, 0.8859], ["N", 0.1515, 0.3207, 0.6474], ["B", 0.5218, 0.7892, 0.9477], ["O", 0.3154, 0.1433, 0.6443], ["Zr", 0.3282, 0.4971, 0.6644], ["Zr", 0.4479, 0.2954, 0.8301], ["O", 0.5219, 0.0209, 0.6442], ["N", 0.1661, 0.1525, 0.7532], ["O", 0.9514, 0.3062, 0.7019], ["Zr", 0.1733, 0.6947, 0.674], ["O", 0.5178, 0.6752, 0.6911], ["O", 0.6976, 0.5163, 0.9232], ["O", 0.5188, 0.7449, 0.7988], ["B", 0.6025, 0.1565, 0.661], ["O", 0.1904, 0.8314, 0.9632], ["Zr", 0.1782, 0.3308, 0.9169], ["N", 0.6334, 0.8949, 0.7368], ["O", 0.0016, 0.5438, 0.7029], ["N", 0.9851, 0.4374, 0.8306], ["N", 0.0259, 0.2114, 0.7943], ["N", 0.3981, 0.0071, 0.7427], ["O", 0.6692, 0.3128, 0.9632], ["O", 0.3759, 0.2932, 0.7216], ["O", 0.3275, 0.3758, 0.8345], ["O", 0.6568, 0.8158, 0.6428], ["B", 0.8733, 0.1389, 0.7854], ["O", 0.8182, 0.658, 0.6432], ["B", 0.3327, 0.2138, 0.9379], ["Zr", 0.5673, 0.8917, 0.6762], ["O", 0.8487, 0.1538, 0.9655], ["B", 0.7603, 0.5462, 0.805], ["B", 0.2305, 0.1991, 0.7248], ["O", 0.3826, 0.7125, 0.963], ["B", 0.5676, 0.183, 0.9488], ["N", 0.2037, 0.7056, 0.8677], ["B", 0.1017, 0.1818, 0.7738], ["B", 0.0585, 0.4499, 0.7043], ["Zr", 0.7924, 0.3608, 0.8527], ["B", 0.922, 0.7976, 0.7192], ["O", 0.8184, 0.2059, 0.767], ["N", 0.8059, 0.6921, 0.962], ["N", 0.9806, 0.8639, 0.8611], ["Zr", 0.9651, 0.1596, 0.673], ["O", 0.7277, 0.1516, 0.8474], ["O", 0.9651, 0.4698, 0.7673], ["Zr", 0.7213, 0.6991, 0.6761], ["N", 0.6263, 0.1316, 0.6916], ["O", 0.0614, 0.2549, 0.8693], ["O", 0.79, 0.9478, 0.8595], ["Zr", 0.157, 0.0017, 0.6698], ["B", 0.3192, 0.7686, 0.8474], ["B", 0.371, 0.6673, 0.7935], ["O", 0.3107, 0.6891, 0.7683], ["O", 0.015, 0.5263, 0.6458], ["B", 0.8029, 0.8289, 0.9585], ["O", 0.1312, 0.8558, 0.7848], ["N", 0.3306, 0.6793, 0.647], ["Zr", 0.6174, 0.9577, 0.8251], ["N", 0.3752, 0.8205, 0.7032], ["O", 0.679, 0.5023, 0.7015], ["O", 0.9061, 0.8547, 0.7805], ["O", 0.6886, 0.564, 0.7815], ["O", 0.9036, 0.6284, 0.8094], ["B", 0.1508, 0.6119, 0.8929], ["Zr", 0.6975, 0.7725, 0.7696], ["B", 0.8835, 0.9022, 0.8598], ["O", 0.2718, 0.8179, 0.8223], ["O", 0.5359, 0.0382, 0.7968], ["N", 0.3567, 0.2776, 0.9105], ["B", 0.6733, 0.5676, 0.9487]]}, "definitions": "The barrier for holes is the channel's valence edge less the insulator's, and that for electrons is the insulator's conduction edge less the channel's. By our own rule, the glass's valence edge passes over one filled level for every 20 anions, which in oxides usually puts it 0.2 to 0.7 eV under the highest, and with nitrogen can put it further. Its conduction edge passes over up to as many empty levels that are spread over fewer than ten atoms.", "run_times": ["r²SCAN and HSE06 on the channel's crystal (8 atoms): 8 s on 16 vCPUs (Intel Xeon).", "melt, quench and vibrations of the glass with PET-MAD, 6 runs (116 atoms): 2,058 to 3,428 s each on 4 vCPUs (AMD EPYC).", "r²SCAN relaxation of the glass in the DFT code, 6 runs (116 atoms): 168 to 558 s each on 16 vCPUs (AMD EPYC, Intel Xeon).", "levels of the glass in the DFT code, once with HSE06 and twice with dielectric-dependent PBE0, 6 runs (116 atoms): 211 to 579 s each on 16 vCPUs (AMD EPYC, Intel Xeon).", "melt and quench of the insulator on the channel with PET-MAD, 10 runs (289 atoms): 886 to 1,670 s each on 16 vCPUs (AMD EPYC, Intel Xeon).", "r²SCAN relaxation of the stack in the DFT code, 10 runs (385 atoms): 208 to 680 s each on 16 vCPUs (AMD EPYC, Intel Xeon)."]}